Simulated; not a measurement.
{"formula": "RaMg2Bi2", "space_group": "P-3m1", "property": "refractive index and optical absorption", "method": {"name": "r²SCAN+rVV10 by independent particles, moved to HSE06's gap, without excitons, local fields, phonons or spin–orbit coupling", "program": "dft", "known_error": "In our test on PbTe, whose gap spin–orbit coupling nearly closes, this method falsely made it a solar cell of 28% efficiency."}, "notes": ["If p, d or f levels of Bi form a band edge, spin–orbit coupling mixes them, which can shrink the spread between polarisations.", "The onsets share the error of HSE06's gap. In our tests on 56 compounds of Tl, Pb or Bi, HSE06 without spin–orbit coupling missed the measured gap by 0.5 eV on average, and was usually too wide.", "The remaining notes are on the crystal's structure and ground state.", "Nearly all the compounds of Ra from which the hull is built are copies of like elements' compounds, so a missing competing phase is likelier than usual.", "The ground state's two gaps alone don't show whether spin–orbit coupling has inverted the bands.", "Without spin–orbit coupling, the gap in r²SCAN+rVV10 of a compound of Pb, Bi or Po can be far wider than the real one, as it is in PbTe and Bi₂Te₃.", "With spin–orbit coupling a gap in r²SCAN+rVV10 is usually too narrow, unless the bands are inverted, so it needn't be nearer the real one than the gap without."], "caution": "Some of these results are doubtful; see the notes after them.", "values": {"refractive_index_at_long_wavelengths": 3.32, "electronic_permittivity": 11.0, "refractive_index_at_589_nm": 4.27, "refractive_index_at_589_nm_by_polarisation": {"across c": 4.14, "along c": 4.54}, "birefringence_at_long_wavelengths": 0.042, "birefringence_at_589_nm": 0.401, "abbe_number": null, "onset_of_direct_absorption_at_1_per_μm_eV": 1.01, "onset_above_band_gap_eV": 0.16, "onset_of_direct_absorption_at_10_per_μm_eV": 1.92, "direct_absorption_at_589_nm_per_μm": 22, "efficiency_of_an_ideal_solar_cell_0.5_μm_thick_by_direct_absorption_percent": 24.4}, "structure": {"cell": {"a": 4.895, "c": 8.47}, "sites": [["Ra", "1a", 0, 0, 0], ["Mg", "2d", "1/3", "2/3", 0.3802], ["Bi", "2d", "1/3", "2/3", 0.7288]], "relaxed_in": "r²SCAN+rVV10", "starting_structure": "a guess, made by putting other elements into another crystal's structure, with its cell estimated from like compounds, by learned potentials and a fit to DFT's volumes"}, "ground_state": {"method": "r²SCAN+rVV10", "program": "dft", "energy_above_hull_meV_per_atom": 0, "magnetic_order": "none"}, "notes_on_the_results": {"notes": ["Spin–orbit coupling takes much of HSE06's gap, so this spectrum, which lacks it, may be far from the real one.", "Every transition is moved up by 0.01 eV, which makes the least direct gap 0.85 eV, as in HSE06. That is also its band gap.", "The transition across r²SCAN+rVV10's least direct gap, at Γ, is allowed: its Kane energy 2|p|²/m is 7.76 eV, as a mean over polarisations (12 across c and 0.00 along c). That is summed over the 2 transitions within about 0.03 eV of the lowest. Another strong transition lies only 0.14 eV higher, and isn't counted.", "Some polarisation reaches 1 per μm at 0.96 eV, and at 1.05 eV all of them do, a spread of 0.09 eV. By axis, it is first reached at 0.96 eV across c and 1.05 eV along c.", "Up to 8 eV, the mean ε₂, smoothed by 0.1 eV, has peaks of 17 at 2.8 eV and 15 at 4.0 eV.", "Light of 589 nm lies above the direct gap, so the index there is the real part of a complex one, which we haven't tested and which can change fast with the wavelength. The mean index doesn't rise from 656 nm to 486, where it is 4.27 and 4.24, so it has no Abbe number.", "Sunlight (AM1.5G) offers 52.4 mA/cm² above the band gap of 0.85 eV, of which a film 500 nm thick on a mirror, with no reflection at its front, absorbs 47.3. With only the radiative loss of a perfect absorber with that gap, a film's efficiency would be 24.4%.", "Spin–orbit coupling, which is left out, narrows the least direct gap by 0.65 eV, and may move the onsets by as much. A solar cell's efficiency could be far from this one.", "Spin–orbit coupling may invert these bands, which would make this spectrum's edge false."]}, "run_times": {"this_property": ["HSE06 single point (5 atoms, 144 k-points): 13 s on 16 vCPUs (Intel Xeon).", "r²SCAN+rVV10 single point with independent-particle optics, 2 runs (5 atoms, 243 k-points): 26 s (1 k-point for the optics, 15 empty bands) and 5.3 min (36 empty bands, k·p interpolation between the k-points) on 4 vCPUs (Intel Xeon).", "Together these used 26 vCPU-minutes."]}}